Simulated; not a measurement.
{"title": "On chlorinated monoclinic HfO₂(-111), with 9.2 Cl per nm², one Hf atom takes 2 OCH₃ in exchange for the surface's halide", "sort": "ligand exchange", "process": "A model of a step in thermal atomic layer etching. Materials and reagents are varied systematically, so this pair needn't be a known or workable etch.", "surface": "chlorinated monoclinic HfO₂(-111), with 9.2 Cl per nm². The reacting atom is one of the top Hf atoms, chosen for its bonds to Cl. As prepared it has 4 O and 3 Cl as neighbours, of which no Cl is terminal. But the starting surface here is a rebuilt form that a search found, 0.76 eV below the prepared one in r²SCAN+rVV10, in which the Hf atom has already come out onto the surface, 3.2 Å from its site, and has 5 Cl and 1 O as neighbours. Some O and Cl have also changed sites.", "notation": "Each energy is that of its equation's right side less the left, so it's negative where energy is released. What isn't in square brackets is a gas.", "series": [{"series": "On chlorides, heavier halides and chlorinated surfaces, a metal atom takes 2 OCH₃ in exchange for the surface's halide", "what_changes": "the surface", "here": "chlorinated monoclinic HfO₂(-111), with 9.2 Cl per nm²"}, {"series": "On surfaces of HfO₂ that end in a halide, a metal atom takes 2 OCH₃ in exchange for the surface's halide", "what_changes": "the face or the site", "here": "chlorinated monoclinic HfO₂(-111), with 9.2 Cl per nm²"}, {"series": "On chlorinated monoclinic HfO₂(-111), with 9.2 Cl per nm², one Hf atom takes 2 of an anionic ligand in exchange for the surface's halide", "what_changes": "the ligand", "here": "OCH₃"}, {"series": "On chlorinated monoclinic HfO₂(-111), with 9.2 Cl per nm², one Hf atom takes one OCH₃ after another", "what_changes": "their number", "here": 2}], "method": {"slab": "The slab was cut from the bulk crystal, with 3 trilayers, of which the lowest is held. Some of the top layer's O were each exchanged for two Cl, at places that were sought with the learned potential PET-MAD and ranked in r²SCAN+rVV10. Its back has the same ending, which is held too. For this record DFT relaxed all but the 42 held atoms of the slab's 120 (Hf₃₆O₆₀Cl₂₄), in a periodic cell of 11.87 by 12.09 Å at 114° (1.31 nm²) that is 30 Å high.", "dft": "Plane-wave PAW DFT in our DFT code, with a cutoff of 570 eV (around which the plane waves fade out), the Γ point alone, Gaussian smearing of 0.02 eV and a dipole correction. Each gas is one molecule in a box, at the same cutoff. Structures were converged on r²SCAN+rVV10's own forces, to 0.03 eV/Å unless a doubt says otherwise, by our optimiser, in which a learned potential only chooses the next point. Each energy is then a single point with a search for lower electronic states, magnetic ones included. The values in HSE06-D3(BJ), rev-vdW-DF2, RPBE and ωB97M-V are such single points on r²SCAN+rVV10's structures, and not those methods' own minima or saddles. RPBE has no dispersion term, so can put a state that dispersion binds, as it does a large adsorbed molecule, far too high.", "search": "Each changed surface was searched with the potential PET-MAD-S 1.6, learned from r²SCAN without spin, with D3(BJ) added, in 288 to 528 relaxations from random starts, short hot dynamics, ligands placed anew and hops of anions. Only forms in which every ligand is whole and bonded to the reacting atom, and no other metal atom has moved by over 1.6 Å, were counted. Those counts include a deeper search, from new starts and with more moves of anions, for the starting surface, the surface with 1 OCH₃ on its Hf atom and 1 Cl fewer, the surface with 2 OCH₃ on its Hf atom and 2 Cl fewer and the surface without its Hf atom and 4 Cl. The prepared surface stays the start unless DFT puts another form over 0.1 eV lower. The vacancy was also searched without the limit on moves, which gained 0.1 eV at most. More starts were then made from these states' forms and their relatives' (with other ligands, or more or fewer, on this slab or a like one), and most were first relaxed and ranked with a second learned potential. Such a start led DFT to the given form of [the starting surface], [the surface with 1 OCH₃ on its Hf atom and 1 Cl fewer] and [the surface with 2 OCH₃ on its Hf atom and 2 Cl fewer]. This record's counts and times leave out that ranking, and the starts that weren't kept. Molecules' shapes and spins were searched with the learned potential OrbMol-v2. DFT relaxed the lowest one or few of each, and its own lowest is given. A lower form may exist."}, "known_errors": ["This sort missed our check against the temperatures at which chlorosilanes and TiCl₄ begin to etch fluoride powders, which tests only an order. Over 17 cases, the energy of an atom's whole removal from one flat face in r²SCAN+rVV10 put 28 of 38 like pairs (74%) in the measured order, where the mark was 75% and chance gives 50%. Those cases rest on seven slabs, and no other ligand or sort of surface was tested.", "A search with twice the effort and another seed led DFT to a form of one of the changed surfaces over 0.1 eV lower in 11 of 46 repeated cases (by up to 1.33 eV). Those repeats were made without any deeper search. On halides, slabs with 1.5 to 2.1 times the atoms changed 12 cases' energies by 0.076 eV on average (2.1% of their mean size), and by at most 0.22. VASP, on the same structures and where it found the same total moments, changed 26 cases' energies by 0.035 eV on average (1.3% of their mean size), and by at most 0.18. A finer k-mesh changed 24 cases' energies by 0.007 eV on average (0.2% of their mean size), and by at most 0.08.", "With two or more ligands on the atom, one search alone can miss a far lower form. ", "Molecules and crystals passed our check of the changes between like cases, against measured or tabulated enthalpies, which include the vibrations that these energies lack. r²SCAN+rVV10's mean errors, with their shares of the enthalpies' mean size, were 0.17 eV (5%) for 19 sublimations of halides, 0.10 eV (9%) for 13 gaseous dimers and adducts, 0.31 eV (33%) for 9 gas reactions that each exchange two to four F for Cl (half of it from InF₃ alone) and 0.33 eV (35%) for 4 reactions that form gaseous acetylacetonates. In the first two groups its values mostly lie above the enthalpies. On r²SCAN+rVV10's structures the four shares were 4, 8, 50 and 52% in HSE06-D3(BJ); 11, 10, 39 and 46% in rev-vdW-DF2; 43, 42, 41 and 53% in RPBE; 4, 5, 35 and 24% in ωB97M-V.", "Energies are electronic ones, extrapolated to no smearing, with no zero-point, thermal or entropy terms and no spin–orbit coupling. They hold for this slab and coverage, and the slab's size wasn't varied for this case.", "These are differences between minima. No barrier was calculated, nor any decomposition of the ligands, and each gas is the one written molecule, though some would condense or form larger ones."], "doubts": ["Its Cl are crowded, as close as about 3 Å, so taking one off also releases strain."], "values": [{"quantity": "energy to take up the last ligand from its acid", "definition": "[the surface with 1 OCH₃ on its Hf atom and 1 Cl fewer] + CH₃OH → [the surface with 2 OCH₃ on its Hf atom and 2 Cl fewer] + HCl", "eV": {"r²SCAN+rVV10": -0.17, "HSE06-D3(BJ)": 0.01, "rev-vdW-DF2": -0.12, "RPBE": 0.29, "ωB97M-V": -0.12}, "agreement": "The 4 methods with dispersion lie on both sides of zero, and span 0.18 eV, or 106% of r²SCAN+rVV10's value. RPBE, without dispersion, has the opposite sign to r²SCAN+rVV10."}, {"quantity": "energy for the atom to leave with its ligands", "definition": "[the surface with 2 OCH₃ on its Hf atom and 2 Cl fewer] → [the surface without its Hf atom and 4 Cl] + HfCl₂(OCH₃)₂", "eV": {"r²SCAN+rVV10": 2.93, "HSE06-D3(BJ)": 2.98, "rev-vdW-DF2": 2.39, "ωB97M-V": 3.08}}, {"quantity": "energy for the atom to leave as its plain halide", "definition": "[the starting surface] → [the surface without its Hf atom and 4 Cl] + HfCl₄", "eV": {"r²SCAN+rVV10": 2.27, "HSE06-D3(BJ)": 2.53, "rev-vdW-DF2": 1.85, "RPBE": 0.02, "ωB97M-V": 2.51}, "agreement": "The 4 methods with dispersion agree on the sign, and span 0.68 eV, or 30% of r²SCAN+rVV10's value."}, {"quantity": "energy of the whole removal from this site", "definition": "[the starting surface] + 2 CH₃OH → [the surface without its Hf atom and 4 Cl] + HfCl₂(OCH₃)₂ + 2 HCl", "eV": {"r²SCAN+rVV10": 2.52, "HSE06-D3(BJ)": 2.83, "rev-vdW-DF2": 2.02, "ωB97M-V": 2.71}}], "notes": ["With 2 OCH₃, 1 of the surface's own O has changed site. That state's energy includes this, on which the methods can differ much.", "With 2 OCH₃, the Hf atom has moved 4.6 Å from its place in the rebuilt surface.", "Around the vacancy, 1 of the surface's own O has changed site. That state's energy includes this, on which the methods can differ much."], "states": {"about": "All of these are r²SCAN+rVV10's, unless a key names another method. An atom's number is its place in the cell, and a bonded neighbour is any atom within about 1.3 times the sum of the covalent radii. A slab's gap and edges are those of the whole thin slab at its k-points, surface states and underside included, so they aren't the material's own. Where a molecule has no bound empty level, its LUMO is a state of its box. The dipole is the whole cell's, and is positive where its positive end is on top. Numbers differ from state to state. Positions are those of the reacting atom, its ligands and their bonded neighbours, or of the atoms around a vacancy, with the vacuum along +z.", "each": [{"state": "the starting surface", "formula": "Hf₃₆O₆₀Cl₂₄", "other_starts_relaxed_by_dft_lie_higher_by_eV": [0.72, 0.72, 0.75, 0.76], "bonded_neighbours_Å": {"Hf107": "O104 2.06, Cl109 2.29, Cl110 2.34, Cl120 2.50, Cl114 2.52, Cl116 2.86"}, "bonds_that_tie_it_to_the_surface_Å": {"Hf107": [2.06, 2.5, 2.52, 2.86]}, "bader_charges_e": {"Hf107": 2.5}, "gap_eV": {"r²SCAN+rVV10": 3.55, "HSE06-D3(BJ)": 4.51}, "band_edges_from_the_vacuum_eV": {"r²SCAN+rVV10": {"highest_filled": -7.9, "lowest_empty": -4.36}, "HSE06-D3(BJ)": {"highest_filled": -8.5, "lowest_empty": -4.0}}, "dipole_e_Å": -0.1, "positions_Å": "O104 6.71 9.08 15.71; Hf107 6.29 8.54 17.65; Cl109 7.94 8.76 19.23; Cl110 4.61 7.65 19.00; Cl114 7.03 6.25 16.92; Cl116 3.93 8.69 16.04; Cl120 5.54 10.93 17.63"}, {"state": "the surface with 1 OCH₃ on its Hf atom and 1 Cl fewer", "formula": "Hf₃₆CH₃O₆₁Cl₂₃", "other_starts_relaxed_by_dft_lie_higher_by_eV": [0.42, 0.57, 0.57, 0.73, 0.73, 0.77, 0.78], "bonded_neighbours_Å": {"Hf107": "O120 1.85, O104 2.08, Cl110 2.36, Cl119 2.53, Cl113 2.54, Cl115 2.83"}, "bonds_that_tie_it_to_the_surface_Å": {"Hf107": [2.08, 2.53, 2.54, 2.83]}, "ligands'_bonds_to_metal_atoms_Å": ["OCH₃: O120–Hf107 1.85"], "rise_from_its_starting_place_Å": -0.02, "bader_charges_e": {"Hf107": 2.55, "O120": -1.19, "sum over the ligands": -0.52}, "gap_eV": {"r²SCAN+rVV10": 3.61, "HSE06-D3(BJ)": 4.57}, "dipole_e_Å": 0.22}, {"state": "the surface with 2 OCH₃ on its Hf atom and 2 Cl fewer", "formula": "Hf₃₆C₂H₆O₆₂Cl₂₂", "other_starts_relaxed_by_dft_lie_higher_by_eV": [0.25, 0.42, 0.6], "bonded_neighbours_Å": {"Hf107": "O119 2.04, O124 2.04, O105 2.24, Cl118 2.35, Cl110 2.39, Cl114 2.65"}, "bonds_that_tie_it_to_the_surface_Å": {"Hf107": [2.24, 2.65]}, "ligands'_bonds_to_metal_atoms_Å": ["OCH₃: O119–Hf107 2.04, O119–Hf108 2.17", "OCH₃: O124–Hf102 2.18, O124–Hf107 2.04"], "rise_from_its_starting_place_Å": 0.24, "bader_charges_e": {"Hf107": 2.56, "O119": -1.23, "O124": -1.24, "sum over the ligands": -1.27}, "gap_eV": {"r²SCAN+rVV10": 3.61, "HSE06-D3(BJ)": 4.6}, "band_edges_from_the_vacuum_eV": {"r²SCAN+rVV10": {"highest_filled": -7.45, "lowest_empty": -3.84}, "HSE06-D3(BJ)": {"highest_filled": -8.08, "lowest_empty": -3.48}}, "dipole_e_Å": 0.28, "positions_Å": "Hf102 10.81 6.95 15.00; O105 9.58 5.28 15.65; Hf107 9.62 5.36 17.89; Hf108 10.59 3.43 15.23; Cl110 11.73 5.04 18.95; Cl114 7.17 5.82 16.97; Cl118 8.48 5.57 19.94; O119 9.85 3.43 17.27; C120 9.93 2.39 18.27; H121 9.21 2.61 19.06; H122 9.67 1.45 17.80; H123 10.94 2.36 18.68; O124 10.42 7.08 17.14; C125 10.99 7.96 18.14; H126 10.52 7.76 19.11; H127 12.06 7.77 18.21; H128 10.79 8.98 17.85"}, {"state": "CH₃OH", "formula": "CH₄O", "bonded_neighbours_Å": {"H1": "O2 0.96"}, "bader_charges_e": {"H1": 0.56, "O2": -1.11}}, {"state": "HCl", "formula": "HCl", "bonded_neighbours_Å": {"H1": "Cl2 1.28"}, "bader_charges_e": {"H1": 0.29, "Cl2": -0.29}}, {"state": "the surface without its Hf atom and 4 Cl", "formula": "Hf₃₅O₆₀Cl₂₀", "other_starts_relaxed_by_dft_lie_higher_by_eV": [0.0, 0.34, 0.34, 0.5], "bonded_neighbours_Å": {"Cl115": "Hf94 2.48, Hf101 2.60", "O104": "Hf88 1.93, Hf101 1.98", "Hf101": "O104 1.98, O98 1.98, O77 2.00, O93 2.15, O87 2.29, Cl115 2.60", "Hf94": "O99 2.06, O85 2.11, O82 2.12, O93 2.16, O73 2.22, Cl115 2.48, Cl111 2.68", "Cl108": "Hf59 2.53, Hf89 2.55", "Cl109": "Hf95 2.54, Hf100 2.62", "Hf89": "O105 2.04, O80 2.05, O85 2.20, O83 2.25, O71 2.34, Cl114 2.38, Cl108 2.55", "Hf88": "O104 1.93, O84 2.08, O92 2.14, O79 2.20, O72 2.24, O87 2.26, Cl113 2.69"}, "gap_eV": {"r²SCAN+rVV10": 3.48, "HSE06-D3(BJ)": 4.45}, "dipole_e_Å": 0.34, "positions_Å": "Hf88 2.24 9.04 14.48; Hf89 7.80 5.41 14.71; Hf94 8.46 9.37 14.71; Hf101 5.12 10.62 14.81; O104 3.85 9.27 15.52; Cl108 5.81 6.82 13.96; Cl109 3.71 5.14 16.27; Cl115 6.57 9.03 16.29"}, {"state": "HfCl₂(OCH₃)₂", "formula": "HfC₂H₆O₂Cl₂", "bonded_neighbours_Å": {"Hf1": "O9 1.88, O4 1.88, Cl2 2.35, Cl3 2.35"}, "bader_charges_e": {"Hf1": 2.53, "Cl2": -0.67, "Cl3": -0.67, "O4": -1.24, "O9": -1.24}, "homo_lumo_gap_eV": {"r²SCAN+rVV10": 6.17, "HSE06-D3(BJ)": 7.24}, "positions_Å": "Hf1 8.56 7.57 8.98; Cl2 6.96 6.60 10.40; Cl3 9.51 5.98 7.53; O4 7.73 8.91 7.95; C5 7.22 10.01 7.26; H6 6.15 10.12 7.49; H7 7.74 10.92 7.56; H8 7.34 9.87 6.19; O9 9.93 8.33 10.02; C10 10.90 9.04 10.74; H11 11.89 8.61 10.54; H12 10.69 8.98 11.81; H13 10.90 10.09 10.44"}, {"state": "HfCl₄", "formula": "HfCl₄", "bonded_neighbours_Å": {"Hf1": "Cl5 2.30, Cl4 2.30, Cl2 2.30, Cl3 2.30"}, "bader_charges_e": {"Hf1": 2.39, "Cl5": -0.6}}]}, "run_times": ["r²SCAN+rVV10 relaxation in our DFT code, with the learned potential PET-MAD choosing the steps, 29 runs (115 to 128 atoms): 49 to 167 s each on 16 vCPUs (AMD EPYC, AMD EPYC 9755, Intel Xeon).", "r²SCAN+rVV10 single point in our DFT code, with a search for lower electronic states, 29 runs (115 to 128 atoms): 109 to 476 s each on 16 vCPUs (AMD EPYC, AMD EPYC 9755, Intel Xeon).", "search for low forms with the learned potential PET-MAD and D3(BJ), 6 runs (115 to 128 atoms): 1,548 to 2,936 s each on 16 vCPUs (AMD EPYC, Intel Xeon).", "search for low forms with the learned potential PET-MAD and D3(BJ), 3 runs (115 to 120 atoms): 1,703 to 2,134 s each on 32 vCPUs (AMD EPYC, Intel Xeon).", "rev-vdW-DF2 single point in our DFT code, with a search for lower electronic states, 5 runs (115 to 128 atoms): 59 to 201 s each on 16 vCPUs (AMD EPYC, AMD EPYC 9755).", "RPBE single point in our DFT code, with a search for lower electronic states, 5 runs (115 to 128 atoms): 42 to 175 s each on 16 vCPUs (AMD EPYC, AMD EPYC 9755).", "HSE06-D3(BJ) single point in our DFT code, with a search for lower electronic states, 3 runs (120 to 128 atoms): 22 to 26 s each on one H100.", "ωB97M-V single point in our DFT code, with a search for lower electronic states, 3 runs (120 to 128 atoms): 77 to 89 s each on one H100.", "search for a molecule's low forms with the learned potential OrbMol-v2, 4 runs (2 to 13 atoms): 9 to 33 s each on 8 vCPUs (AMD EPYC, Intel Xeon).", "r²SCAN+rVV10 relaxation of a molecule in our DFT code, with the learned potential OrbMol-v2 choosing the steps, 4 runs (2 to 13 atoms): 13 to 39 s each on 16 vCPUs (AMD EPYC, Intel Xeon).", "r²SCAN+rVV10 single point of a molecule in our DFT code, with a search for lower electronic states, 4 runs (2 to 13 atoms): 37 to 136 s each on 8 vCPUs (AMD EPYC, Intel Xeon).", "rev-vdW-DF2 single point of a molecule in our DFT code, with a search for lower electronic states, 4 runs (2 to 13 atoms): 20 to 49 s each on 8 vCPUs (AMD EPYC, Intel Xeon).", "RPBE single point of a molecule in our DFT code, with a search for lower electronic states, 4 runs (2 to 13 atoms): 9 to 32 s each on 8 vCPUs (AMD EPYC, Intel Xeon).", "HSE06-D3(BJ) single point of a molecule in our DFT code, with a search for lower electronic states, 2 runs (2 to 6 atoms): 17 to 24 s each on 8 vCPUs (AMD EPYC).", "ωB97M-V single point of a molecule in our DFT code, with a search for lower electronic states, 2 runs (2 to 6 atoms): 60 to 80 s each on 8 vCPUs (AMD EPYC).", "HSE06-D3(BJ) single point in our DFT code, with a search for lower electronic states (115 atoms): 23 s on one H200.", "ωB97M-V single point in our DFT code, with a search for lower electronic states (115 atoms): 60 s on one H200.", "HSE06-D3(BJ) single point of a molecule in our DFT code, with a search for lower electronic states (13 atoms): 73 s on 16 vCPUs (Intel Xeon).", "ωB97M-V single point of a molecule in our DFT code, with a search for lower electronic states (13 atoms): 151 s on 16 vCPUs (AMD EPYC 9R45).", "HSE06-D3(BJ) single point of a molecule in our DFT code, with a search for lower electronic states (5 atoms): 12 s on one H100.", "ωB97M-V single point of a molecule in our DFT code, with a search for lower electronic states (5 atoms): 16 s on one H200.", "HSE06-D3(BJ) single point in our DFT code, with a search for lower electronic states (115 atoms): 547 s on 16 vCPUs (AMD EPYC).", "ωB97M-V single point in our DFT code, with a search for lower electronic states (115 atoms): 2,744 s on 16 vCPUs (AMD EPYC)."]}